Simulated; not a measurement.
{"formula": "SnO", "space_group": "P4/nmm", "property": "a dopant's or impurity's charge states, levels and formation energy", "of": {"defect": "interstitial F"}, "series": ["Guests between the atoms in SnO (P4/nmm)", "F between the atoms in different crystals"], "results": {"r²SCAN+rVV10": {"method": {"name": "r²SCAN+rVV10 supercell at one k-point, searched from several starting structures in PBEsol, corrected for its size, and set against HSE06's band edges, with the energies of the states that are stable or nearly so from a larger supercell of 100 atoms at four k-points", "program": "VASP 6.6.1 for the supercells and the alignment of the band edges, and our DFT code for the host's permittivities, gap in HSE06 and competing phases, with our own scripts for the search, the relaxations and the size correction", "known_error": "As it's run here, against 10 measured levels of interstitials (all in Si or Ge), this method was 0.08 eV off on average, or 7% of the gap (18% at worst), where guessing mid-gap is 27% off. Any that it didn't find in the gap (2) count as at its edge. That passed our mark. For impurities of all sorts it missed our pass mark in Ge, since it lacked over a fifth of the levels and it often mistook the change from one guest to another: 29 levels were 24% of the gap off on average, and mostly too high. The tests of the method as it's run here weren't blind: the calculation, and our rules for which values count, were refined after results on those cases had been seen, though nothing was fitted to them. Formation energies were checked only for 8 interstitial 3d metals in Si, and were 0.43 eV (16%) from measured ones on average, and mostly too low.", "formation_energies": "They are VASP's, all lowered by 0.05 eV, which is our DFT code's difference from it on single points at a charge of +1, each with its own elements. That is because VASP's PAW files here are lighter."}, "values": {"host_band_gap_in_HSE06_eV": 0.27, "stable_charges": [1, -1], "further_charges_may_be_stable": true, "transition_levels": [{"charges": "+1/-1", "above_valence_band_eV": 0.18, "below_conduction_band_eV": 0.09}], "formation_energy_with_fermi_level_at_valence_band_top_eV": {"+1": 0.98, "-1": 1.34}, "formation_energy_with_fermi_level_in_mid_gap_eV": 1.12, "growth_for_these_energies": {"favours_the_defect": "most", "chemical_potentials_from_elements_at_0_K_eV": {"F": -3.67}, "in_equilibrium_with": ["the phases into which the crystal would decompose, in its place", "elemental Sn", "solid SnF₂ from the Materials Project"]}}, "bader_charges": {"method": "Bader's partition of r²SCAN+rVV10's density in our DFT code, on VASP's structures and spins, in units of e. They are usually much smaller than formal charges.", "by_the_cell's_charge": {"+1": {"guest": -0.81, "nearest_neighbours": [{"element": "Sn", "count": 1, "mean_charge": 2.52, "in_the_perfect_crystal": 1.33}]}, "−1": {"guest": -0.86, "nearest_neighbours": [{"element": "Sn", "count": 6, "mean_charge": 1.36, "in_the_perfect_crystal": 1.33}, {"element": "O", "count": 4, "mean_charge": -1.32, "in_the_perfect_crystal": -1.33}]}}}, "second_code": {"method": "Our DFT code repeated the stable states in r²SCAN+rVV10 as single points on VASP's structures and spins, with its own PAW files and its own energies of the elements. It then searched each for a lower electronic state, with the spin free and the atoms held. The structures, the band edges, any change in a larger supercell and any hydrogen-like estimate are taken from the first calculation, so those aren't checked.", "levels_above_valence_band": {"(+1/−1)": {"VASP_eV": 0.18, "dft_eV": 0.23, "difference_as_percent_of_the_gap": 17.2}}, "formation_energy_from_the_elements_in_mid_gap": {"VASP_eV": -2.5, "dft_eV": -2.55, "difference_as_percent": -2.2}, "search_by_charge": {"+1": "It found no state more than 0.05 eV lower.", "−1": "It found no state more than 0.05 eV lower."}}}, "HSE06": {"method": {"name": "HSE06 supercell at one k-point, with the atoms relaxed from where r²SCAN+rVV10 left them after a search in PBEsol, and corrected for its size, with r²SCAN+rVV10's changes of energy in a larger supercell of 100 atoms at four k-points", "program": "Our DFT code, after the semilocal runs in VASP 6.6.1, with our own scripts for the search, the relaxations and the size correction", "known_error": "As it's run here, against 9 measured levels of interstitials (all in Si or Ge), this method was 0.13 eV off on average, or 12% of the gap (28% at worst), where guessing mid-gap is 26% off. Any that it didn't find in the gap (2) count as at its edge. That missed our pass mark, since it lacked over a fifth of the levels. It gave no value for 1 more. For impurities of all sorts it missed our pass mark in Ge, since it lacked over a fifth of the levels and it often mistook the change from one guest to another: 30 levels were 24% of the gap off on average, and mostly too high. The tests of the method as it's run here weren't blind: the calculation, and our rules for which values count, were refined after results on those cases had been seen, though nothing was fitted to them."}, "values": {"host_band_gap_eV": 0.33, "stable_charges": [1, -1], "further_charges_may_be_stable": true, "transition_levels": [{"charges": "+1/-1", "above_valence_band_eV": 0.3, "below_conduction_band_eV": 0.04}]}}, "DD-RSH-CAM": {"method": {"name": "DD-RSH-CAM supercell at one k-point, with the atoms relaxed from where r²SCAN+rVV10 left them after a search in PBEsol, and corrected for its size, with r²SCAN+rVV10's changes of energy in a larger supercell of 100 atoms at four k-points", "program": "Our DFT code, after the semilocal runs in VASP 6.6.1, with our own scripts for the search, the relaxations and the size correction", "known_error": "As it's run here, against 9 measured levels of interstitials (all in Si or Ge), this method was 0.23 eV off on average, or 20% of the gap (54% at worst), and mostly too high, where guessing mid-gap is 26% off. Any that it didn't find in the gap (2) count as at its edge. That missed our pass mark, since it lacked over a fifth of the levels. It gave no value for 1 more. For impurities of all sorts it missed our pass mark in Ge, since it lacked over a fifth of the levels and it often mistook the change from one guest to another: 30 levels were 23% of the gap off on average, and mostly too high. The tests of the method as it's run here weren't blind: the calculation, and our rules for which values count, were refined after results on those cases had been seen, though nothing was fitted to them."}, "values": {"host_band_gap_eV": 0.56, "stable_charges": [1, -1], "transition_levels": [{"charges": "+1/-1", "above_valence_band_eV": 0.42, "below_conduction_band_eV": 0.14}]}}}, "agreement": "The functionals r²SCAN+rVV10, HSE06 and DD-RSH-CAM agree that this defect can turn positive (a donor level) or negative (an acceptor level), and that it is stable at a charge of +1 and −1. A level counts here however deep it is, and needn't dope the crystal. Further charges may be stable in r²SCAN+rVV10 and HSE06. The one level that can be compared is (+1/−1): r²SCAN+rVV10, HSE06 and DD-RSH-CAM put it 67%, 91% and 75% of the way up their gaps, and differ by 24% of the gap. These results aren't independent: the hybrids start from r²SCAN+rVV10's structures and spins, or from each other's, and try no other charge, and r²SCAN+rVV10 takes HSE06's band edges.", "formation_energy_from_the_elements_in_mid_gap": {"about": "The guest comes from its element at 0 K, and any atom that it replaces returns to its own, so no compound limits their chemical potentials. The Fermi level is in the middle of HSE06's gap, and each method has its own lowest charge there. The elements have r²SCAN's structures and magnetic orders in each method, but for weak moments and moves worth under 0.05 eV, and any change that r²SCAN found in a larger supercell is added in each. Unless it's noted otherwise, the r²SCAN and rev-vdW-DF2 values are VASP's, shifted by our DFT code's difference from it on single points in r²SCAN. The HSE06 value comes from the same code and supercells as its levels, with no dispersion forces. The rev-vdW-DF2 value comes from single points in VASP on r²SCAN's structures and spins, at each charge within 0.5 eV of the lowest in r²SCAN. HSE06's and rev-vdW-DF2's formation energies haven't been checked against measurements. The charge in mid-gap is +1 in r²SCAN+rVV10, +1 in HSE06, −1 in rev-vdW-DF2.", "r²SCAN+rVV10": {"program": "VASP, shifted towards our DFT code", "charge": 1, "energy_eV": -2.55}, "HSE06": {"program": "our DFT code", "charge": 1, "energy_eV": -2.24, "by_charge_with_fermi_level_at_valence_band_top_eV": {"+1": -2.4, "−1": -1.81}}, "rev-vdW-DF2": {"program": "VASP, shifted towards our DFT code", "charge": -1, "energy_eV": -2.33}, "agreement": {"on_the_sign": "they agree", "spread_eV": 0.31, "spread_as_percent_of_the_mean_size": 13}}, "explaining_quantities": {"about": "These are for the first supercell, and the charges that came out stable, except those whose energy is only an estimate. Each functional relaxes from the last one's structure, and stops once it's predicted to gain under 8 meV more (16 in r²SCAN, after its first step), so distances may be a few hundredths of an Å off its own minimum, or still the last one's. One k-point can split bonds that should be equal, by as much as 6% for a soft centre in a narrow gap, and so a splitting of that size doesn't show a real distortion. A guest's move off its site may be false too. Orbitals are Kohn–Sham ones at the supercell's one k-point, which misses the band edges, and count from that functional's own valence-band top with no correction for the cell's charge, so they aren't transition levels. The nearest atoms needn't all be bonded.", "host_band_edges_on_r²SCAN+rVV10's_structure_with_the_mean_potentials_aligned": {"r²SCAN+rVV10": {"valence_band_top_eV": 0.0, "conduction_band_bottom_eV": 0.03}, "HSE06": {"valence_band_top_eV": -0.16, "conduction_band_bottom_eV": 0.11}}, "host_static_permittivity_in_r²SCAN_principal_values": [12.6, 22.2, 22.2], "r²SCAN+rVV10": {"moments_and_shares": "within VASP's atomic spheres", "by_charge": {"+1": {"nearest_atoms_Å": {"Sn": [1.96, 2.87, 2.87, 2.88]}, "largest_move_of_a_host_atom_Å": 0.58, "the_cell's_moment_μB": 0, "highest_filled_orbital": {"eV": -0.34, "percent_on_the_guest": 0}, "lowest_empty_orbital": {"eV": 0.82, "percent_on_the_guest": 4}}, "-1": {"nearest_atoms_Å": {"O": [2.45, 2.46, 2.46, 2.48], "Sn": [2.46, 2.58, 2.61, 2.62, 2.64, 2.64]}, "largest_move_of_a_host_atom_Å": 0.24, "the_cell's_moment_μB": 0, "highest_filled_orbital": {"eV": -0.21, "percent_on_the_guest": 0}, "lowest_empty_orbital": {"eV": 1.17, "percent_on_the_guest": 1}}}}, "HSE06": {"moments_and_shares": "Hirshfeld's and Voronoi's, in our DFT code", "by_charge": {"+1": {"nearest_atoms_Å": {"Sn": [1.94, 2.9, 2.9, 2.91]}, "largest_move_of_a_host_atom_Å": 0.58, "the_cell's_moment_μB": 0, "highest_filled_orbital": {"eV": -0.38, "percent_on_the_guest": 1}, "lowest_empty_orbital": {"eV": 1.29, "percent_on_the_guest": 4}}, "-1": {"nearest_atoms_Å": {"Sn": [2.4, 2.59, 2.61, 2.62, 2.63, 2.65], "O": [2.46, 2.46, 2.46, 2.48]}, "largest_move_of_a_host_atom_Å": 0.22, "the_cell's_moment_μB": 0, "highest_filled_orbital": {"eV": -0.27, "percent_on_the_guest": 1}, "lowest_empty_orbital": {"eV": 1.55, "percent_on_the_guest": 1}}}}, "DD-RSH-CAM": {"moments_and_shares": "Hirshfeld's and Voronoi's, in our DFT code", "by_charge": {"+1": {"nearest_atoms_Å": {"Sn": [1.92, 2.92, 2.92, 2.92]}, "largest_move_of_a_host_atom_Å": 0.58, "the_cell's_moment_μB": 0, "highest_filled_orbital": {"eV": -0.37, "percent_on_the_guest": 1}, "lowest_empty_orbital": {"eV": 1.51, "percent_on_the_guest": 4}}, "-1": {"nearest_atoms_Å": {"Sn": [2.25, 2.63, 2.63, 2.64, 2.66, 2.67], "O": [2.41, 2.41, 2.41, 2.42]}, "largest_move_of_a_host_atom_Å": 0.21, "the_cell's_moment_μB": 0, "highest_filled_orbital": {"eV": -0.25, "percent_on_the_guest": 1}, "lowest_empty_orbital": {"eV": 1.8, "percent_on_the_guest": 1}}}}}, "structure": {"host": {"relaxed_in": "r²SCAN+rVV10", "relaxed_by": "our DFT code", "origin_choice": 2, "cell": {"a": 3.795, "c": 4.767}, "sites": [["Sn", "2c", 0.25, 0.25, 0.2403], ["O", "2a", 0.75, 0.25, 0]], "starting_structure": "a measured one from the Crystallography Open Database"}, "defect_in_r²SCAN+rVV10": {"supercell_vectors_Å": [[7.589, -3.795, 4.767], [3.795, 7.589, -4.767], [-3.795, 7.589, 4.767]], "the_16_nearest_atoms_from_the_guest_by_charge_Å": {"+1": [["Sn", -0.02, 0.01, 1.96], ["Sn", 1.89, 1.87, -1.07], ["Sn", 1.89, -1.88, -1.08], ["Sn", -1.89, 1.89, -1.08], ["Sn", -1.92, -1.89, -1.06], ["O", -0.02, -1.9, -2.21], ["O", 0.0, 1.89, -2.23], ["O", 1.9, -0.01, -2.25], ["O", -1.93, -0.01, -2.24], ["O", 1.89, 0.01, 2.59], ["O", -0.02, -1.89, 2.62], ["O", -1.93, 0.0, 2.6], ["O", -0.02, 1.9, 2.62], ["Sn", -0.02, -0.01, -3.37], ["Sn", 3.82, -0.01, 1.36], ["Sn", -0.02, 3.81, 1.39]], "-1": [["O", 1.98, 0.0, -1.45], ["O", -0.03, 1.99, -1.44], ["O", -0.02, -1.99, -1.45], ["Sn", -0.02, 0.0, -2.46], ["O", -2.01, -0.01, -1.45], ["Sn", -0.05, -0.01, 2.58], ["Sn", 1.83, -1.85, -0.21], ["Sn", 1.84, 1.85, -0.22], ["Sn", -1.87, 1.85, -0.21], ["Sn", -1.88, -1.85, -0.21], ["O", 1.92, 0.0, 3.68], ["O", -0.03, 1.93, 3.71], ["O", -0.01, -1.95, 3.71], ["O", -1.98, -0.02, 3.72], ["Sn", 3.71, 0.0, 2.37], ["Sn", -0.03, 3.71, 2.38]]}}}, "notes": {"on all the methods": ["Charges from +1 to −1 were calculated, in a supercell of 48 atoms whose images lie 9.7 Å apart. There, at one mean-value k-point, away from Γ, VASP relaxed 35 defect structures with PBEsol, and then, with r²SCAN+rVV10, the best at each charge that the defect held. A relaxation stops, often at its first step in the second functional, once it is predicted to gain under 4 meV more in the first or 8 meV in the second (16 after its first step), and that gain is counted. One that runs out of steps may have up to 50 meV left. The size correction (after Kumagai and Oba) uses a static permittivity of 13 to 22 by axis. That permittivity may not be converged. Of the structures in PBEsol, 24 began from random places, at charges of +1 and −1, and four of these came to no usable end. Where PBEsol left other forms near the best there, the lowest few were relaxed in r²SCAN+rVV10 too. Last, two in PBEsol began from the best structure of a nearby charge. That stage found no clearly lower state that is counted.", "Only its likeliest places and some random ones were calculated, so a lower one may have been missed.", "A guest that takes a host atom's site, and leaves that atom between the others, can count as this defect too, but the search often misses such forms. The values aren't compared with those of the two as separate defects, which may cost less.", "Only the nearest neighbours are listed, so longer bonds may be left out.", "Every value leaves out spin–orbit coupling.", "The host was relaxed with its symmetry kept. On a coarser k-mesh that both codes took, VASP's gap with the supercell's PAW files differs from our DFT code's in HSE06 by +0.017 eV (+6.2%), and in DD-RSH-CAM by +0.030 eV (+8.4%).", "DD-RSH-CAM's share of exact exchange comes from the electronic permittivity in r²SCAN, and wasn't made self-consistent. Fitted to the screening in the random-phase approximation on r²SCAN's bands, its inverse range is 1.30 Å⁻¹.", "The search can still miss a lower structure. In 91 settled defects of a random sample, twelve further random starting structures at each charge that they held lowered the least energy at some Fermi level by over 0.1 eV in 11, in r²SCAN's first supercell. The median of those falls was 0.4 eV (17% of the gap), and the largest 1.9 eV. Counting unstable charges too, 27 of 424 states fell by over 0.1 eV. This record's values include no such further random structures.", "To scale any error here, 0.1 eV is 37% of this crystal's gap in HSE06. The tests and other runs of ours that the methods' notes cite mostly used earlier builds of the programs."], "on r²SCAN+rVV10": ["Aligned by the mean electrostatic potential, HSE06's valence-band top lies 0.16 eV below r²SCAN+rVV10's, and its conduction-band bottom 0.08 eV above r²SCAN+rVV10's, whose gap is 0.03 eV with the supercell's settings. Since its bands meet or nearly do, r²SCAN+rVV10's edges needn't be the same states as HSE06's, so whatever rests on them is rough. Unless it is said below, a deep level stays put while those edges move, so its depth changes by that edge's shift.", "With r²SCAN+rVV10, VASP also relaxed the states that are stable or nearly so in a larger supercell, of 100 atoms whose images lie 12.3 Å apart, and corrected them likewise. That changed their energies by −0.01 eV at +1, +0.09 eV at 0 with the hole trapped and −0.02 eV at −1. In that cell they and the perfect crystal were last relaxed with four k-points in place of one, which by itself changed their energies by up to 0.02 eV, except that a state with a trapped or a widely spread carrier kept one, and takes that change from a state without it. In the larger cell the hole gains nothing by trapping itself. The results include those changes, while the structures are the first cell's. Any other charge takes the change of the nearest one that was repeated without a trapped carrier. Counting from the valence-band top, the first cell alone gave (+1/−1) at 0.19 eV.", "The level (+1/−1) takes more than one electron at once, but there the charge 0 lies 0.07 eV higher by a hydrogen-like estimate, so near that a negative U isn't shown.", "At a charge of −1, it has 4 O at 2.45 to 2.48 Å and 6 Sn at 2.46 to 2.64 Å. At a charge of +1, it has 1 Sn at 1.96 Å.", "These energies put the crystal 40 meV per atom above its competing phases of other formulas, so it is taken as level with them, which narrows the chemical potentials' range or fixes them. From its element at 0 K, whatever else that would form, it costs 3.67 eV less.", "F₂ and O₂ are taken as no richer than at 1000 K and 1 bar, and all else is at 0 K.", "The level (+1/−1) lies so near the conduction-band bottom that the charge −1 may not be stable.", "The chemical potentials rest on energies at 0 K in r²SCAN+rVV10, by our DFT code, of the elements, the host and any competing phases, each relaxed within its symmetry and searched for lower magnetic states in small cells. Those phases were picked from lists of known and predicted crystals by earlier calculations and learned potentials' estimates, so one may have been missed. Unmeasured cells that seem to be only the host with a little of the guest weren't counted.", "Between the charges +1 and −1 this F's Bader charge changes by only 0.05 e, so the carriers that make that difference probably lie mostly on the host's atoms."], "on HSE06": ["Our DFT code then relaxed the perfect cell and three of the defect's structures in HSE06, on the same lattice but without dispersion forces. The perfect cell's atoms moved by up to 0.02 Å, which gained 0.05 eV, and the defect's structures were given the same moves beforehand. The valence-band top and the gap of 0.33 eV are HSE06's by our DFT code for the crystal's own cell, whose atoms were relaxed likewise, but on a k-mesh and with its symmetry kept. That widened the gap by 0.06 eV.", "At each structure's end our DFT code searched for a lower electronic state, with the net spin free. The atoms were held in that search, so it can miss a state that is lower only once they have moved. For the states that count it found none more than 0.03 eV lower.", "With r²SCAN+rVV10, VASP also relaxed the states that are stable or nearly so in a larger supercell, of 100 atoms whose images lie 12.3 Å apart, and corrected them likewise. That changed their energies by −0.01 eV at +1, +0.09 eV at 0 and −0.02 eV at −1. In that cell they and the perfect crystal were last relaxed with four k-points in place of one, which by itself changed their energies by up to 0.02 eV, except that a state with a trapped or a widely spread carrier kept one, and takes that change from a state without it. In the larger cell the hole gains nothing by trapping itself. HSE06 wasn't run in that cell, and its energies at those charges are given the same changes. Any other charge takes the change of the nearest one that was repeated without a trapped carrier. Where its own hole is spread and not trapped, that state takes the change of the one without it.", "As the Fermi level rises through the gap, the defect's charge goes from +1 to −1. (+1/−1) lies 0.30 eV above the valence-band top and 0.04 eV below the conduction-band bottom. It takes more than one electron at once, but there the charge 0 lies 0.03 eV higher by a hydrogen-like estimate, so near that a negative U isn't shown.", "Counting from the valence-band top, the study from r²SCAN+rVV10's energies, in HSE06's gap of 0.27 eV on r²SCAN's structure, has (+1/−1) at 0.18 eV.", "At a charge of −1, it has 6 Sn at 2.40 to 2.65 Å and 4 O at 2.46 Å. At a charge of +1, it has 1 Sn at 1.94 Å.", "The defect's own relaxation in HSE06 gained 0.02 eV at +1, 0.06 eV at 0 and 0.02 eV at −1.", "The level (+1/−1) lies so near the conduction-band bottom that the charge −1 may not be stable."], "on DD-RSH-CAM": ["Our DFT code then relaxed the perfect cell and three of the defect's structures in DD-RSH-CAM, on the same lattice but without dispersion forces. The perfect cell's atoms moved by up to 0.03 Å, which gained 0.26 eV, and the defect's structures were given the same moves beforehand. The valence-band top and the gap of 0.56 eV are DD-RSH-CAM's by our DFT code for the crystal's own cell, whose atoms were relaxed likewise, but on a k-mesh and with its symmetry kept. That widened the gap by 0.20 eV. DD-RSH-CAM's share of exact exchange falls from 100% at short range to 13% at long range, which is the inverse of the crystal's electronic permittivity, and is half way between at 0.4 Å.", "At each structure's end our DFT code searched for a lower electronic state, with the net spin free. The atoms were held in that search, so it can miss a state that is lower only once they have moved. For the states that count it found none more than 0.03 eV lower.", "With r²SCAN+rVV10, VASP also relaxed the states that are stable or nearly so in a larger supercell, of 100 atoms whose images lie 12.3 Å apart, and corrected them likewise. That changed their energies by −0.01 eV at +1, +0.09 eV at 0 and −0.02 eV at −1. In that cell they and the perfect crystal were last relaxed with four k-points in place of one, which by itself changed their energies by up to 0.02 eV, except that a state with a trapped or a widely spread carrier kept one, and takes that change from a state without it. In the larger cell the hole gains nothing by trapping itself. DD-RSH-CAM wasn't run in that cell, and its energies at those charges are given the same changes. Any other charge takes the change of the nearest one that was repeated without a trapped carrier. Where its own hole is spread and not trapped, that state takes the change of the one without it.", "As the Fermi level rises through the gap, the defect's charge goes from +1 to −1. (+1/−1) lies 0.42 eV above the valence-band top and 0.14 eV below the conduction-band bottom. It takes more than one electron at once (negative U), and there the charge 0 lies 0.13 eV higher by a hydrogen-like estimate.", "Counting from the valence-band top, the study from r²SCAN+rVV10's energies, in HSE06's gap of 0.3 eV, has (+1/−1) at 0.18 eV. That puts (+1/−1) 0.09 eV below HSE06's conduction-band bottom.", "At a charge of −1, it has 6 Sn at 2.25 to 2.67 Å and 4 O at 2.41 Å. At a charge of +1, it has 1 Sn at 1.92 Å.", "The defect's own relaxation in DD-RSH-CAM gained 0.06 eV at +1, 0.10 eV at 0 and 0.06 eV at −1.", "In our tests on oxides of Zn, Cd or main-group metals, DD-RSH-CAM's gap was usually wider than the measured one, in nine of them by 0.7 eV on average. So this gap may be too wide, and levels may lie nearer one edge or both than is given."]}, "run_times": ["HSE06 single point, with a search for lower states, in our DFT code (48 atoms): 269 s on 8 vCPUs (Intel Xeon).", "HSE06 relaxation, with a search for lower states, in our DFT code, 4 runs (48 to 49 atoms): 246 to 730 s each on 8 vCPUs (AMD EPYC, Intel Xeon).", "HSE06 band edges of the host in our DFT code (4 atoms): 5 s on 16 vCPUs (AMD EPYC).", "HSE06 relaxation of the host's own cell in our DFT code (4 atoms): 30 s on 8 vCPUs (Intel Xeon).", "HSE06 band edges of the host in our DFT code (4 atoms): 15 s on 8 vCPUs (AMD EPYC).", "DD-RSH-CAM single point, with a search for lower states, in our DFT code (48 atoms): 415 s on 8 vCPUs (Intel Xeon).", "DD-RSH-CAM relaxation, with a search for lower states, in our DFT code, 4 runs (48 to 49 atoms): 260 to 1,475 s each on 8 vCPUs (AMD EPYC, Intel Xeon).", "DD-RSH-CAM band edges of the host in our DFT code (4 atoms): 12 s on 16 vCPUs (AMD EPYC).", "DD-RSH-CAM relaxation of the host's own cell in our DFT code (4 atoms): 20 s on 8 vCPUs (AMD EPYC).", "DD-RSH-CAM band edges of the host in our DFT code (4 atoms): 45 s on 8 vCPUs (Intel Xeon).", "HSE06 single point of a reference in our DFT code (2 atoms): 5 s on 8 vCPUs (AMD EPYC).", "r²SCAN+rVV10 single point, with a search for lower states, in our DFT code, 3 runs (48 to 49 atoms): 32 to 104 s each on 8 vCPUs (AMD EPYC, Intel Xeon).", "r²SCAN+rVV10 single point of a reference in our DFT code (2 atoms): 4 s on 8 vCPUs (AMD EPYC)."]}